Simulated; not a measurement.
{"formula": "SrLaCoO4", "space_group": "P2_1/c", "property": "a calculation that gave no result", "of": {"calculation": "magnetocrystalline anisotropy", "settings": {"functional": "r2SCAN", "self-consistent": false}}, "method": {"name": "magnetocrystalline anisotropy, for the crystal as relaxed in r²SCAN+U (U = 2.3 eV on Co)", "program": "dft"}, "notes": ["The remaining notes are on the crystal's structure and ground state.", "In our tests on oxides, the gap in r²SCAN with a U missed measured ones by 0.5 eV on average, and was about as often too wide as too narrow.", "r²SCAN+U can choose the wrong magnetic order, or give one to a crystal that really has none."], "structure": {"cell": {"a": 5.413, "b": 5.443, "c": 12.757, "beta": 90.04}, "sites": [["Sr", "4e", 0.2497, 0.0011, 0.106], ["La", "4e", 0.2506, 0.5109, 0.8908], ["Co", "4e", 0.25, 0.0001, 0.7545], ["O", "4e", 0.0053, 0.738, 0.2419], ["O", "4e", 0.2497, 0.5304, 0.4144], ["O", "4e", 0.2509, 0.0136, 0.5738], ["O", "4e", 0.4913, 0.2427, 0.7533]], "relaxed_in": "r²SCAN+U (U = 2.3 eV on Co)", "starting_structure": "a calculated one from the Materials Project"}, "ground_state": {"method": "r²SCAN+U", "program": "dft", "energy_above_hull_meV_per_atom": 11, "magnetic_order": "antiferromagnetic", "kind_of_order_is_decided_in_this_method": false}, "notes_on_the_results": {"notes": ["The anisotropy is not settled, since the spins' response to spin–orbit coupling comes out unstable. An unstable response may be the method's fault, or the calculated collinear order may be no minimum.", "The remaining notes are on the crystal's structure and ground state.", "The crystal's relaxation began in space group Pbcn with 28 atoms in the primitive cell, and didn't keep that symmetry.", "The crystal lies 11 meV per atom above another structure of this formula, one from our own calculations in space group C2/m."]}, "run_times": {"this_calculation": ["r²SCAN single point with force-theorem magnetic anisotropy, stopped by an error, 3 runs (28 atoms, 36 k-points, spin-polarised): 2.0 to 3.9 min each on 16 vCPUs (AMD EPYC), summing to 8.1 min."]}}